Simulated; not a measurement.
{"formula": "K2CdTe2", "space_group": "Ibam", "property": "Bader charges", "method": {"name": "r²SCAN+rVV10, with Bader's analysis of the density", "program": "our DFT code", "known_error": "In our tests on over 100 crystals, our DFT code's and VASP's mean charges of an element differed by 0.01 e in the median, and by about 0.3 e at most, in perchlorates, where our DFT code's match a calculation with all the electrons."}, "notes": ["A Bader charge is not an oxidation state: in a salt it's usually smaller, and in an alloy it also counts how the atoms share the space.", "Our own script averages the atoms' charges, and gives any maximum of the density on a bond between two like atoms of a non-metal or metalloid to those atoms.", "The values leave out spin–orbit coupling.", "The remaining notes are on the crystal's structure and ground state.", "The gap in r²SCAN+rVV10 is typically 20 to 30% too narrow, by our tests.", "With spin–orbit coupling a gap in r²SCAN+rVV10 is usually too narrow, so it needn't be nearer the real one than the gap without."], "structure": {"cell": {"a": 7.417, "b": 14.177, "c": 7.115}, "sites": [["K", "8j", 0.182, 0.3595, 0], ["Cd", "4a", 0, 0, 0.25], ["Te", "8j", 0.2096, 0.1135, 0]], "relaxed_in": "r²SCAN+rVV10", "starting_structure": "a calculated one, made by putting other elements into a structure from the Materials Project or the Crystallography Open Database and relaxing it with the learned potential PET-OMat"}, "values": {"mean_charges_e": {"K": 0.8, "Cd": 0.51, "Te": -1.06}, "mean_basin_volumes_Å3": {"K": 23.9, "Cd": 21.9, "Te": 58.5}}, "ground_state": {"method": "r²SCAN+rVV10", "program": "our DFT code", "energy_above_hull_meV_per_atom": 0, "magnetic_order": "none"}, "run_times": {"this_property": ["Our DFT code, r²SCAN+rVV10 single point with Bader charges (10 atoms, 120 k-points): 39 s on 4 vCPUs (Intel Xeon)."]}}